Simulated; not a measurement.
{"formula": "SrBPO5", "space_group": "P3_121", "property": "effective masses", "method": {"name": "r²SCAN without spin–orbit coupling or phonons, as the bare bands' conductivity masses, averaged over each edge's carriers at 300 K", "program": "The DFT code and BoltzTraP2 26.3.1", "known_error": "In our tests against HSE06 with spin–orbit coupling, r²SCAN's mean masses were 8% off for the electrons of 12 semiconductors and 13% off for the holes of nine, which were mostly too light."}, "notes": ["A carrier's mass is the harmonic mean over directions.", "The distance to the next band is the least at one k-point, among the states within 0.1 eV of the edge.", "The remaining notes are on the crystal's structure and ground state.", "The gap in r²SCAN is typically 20 to 30% too narrow, by our tests."], "structure": {"cell": {"a": 6.864, "c": 6.823}, "sites": [["Sr", "3a", 0.3936, 0, "1/3"], ["B", "3a", 0.9013, 0, "1/3"], ["P", "3b", 0.4048, 0, "5/6"], ["O", "3b", 0.9558, 0, "5/6"], ["O", "6c", 0.1382, 0.5869, 0.3118], ["O", "6c", 0.1499, 0.3373, 0.0387]], "relaxed_in": "r²SCAN", "starting_structure": "a measured one from the Crystallography Open Database"}, "values": {"electron_mass_mₑ": 0.5, "electron_masses_by_direction_mₑ": {"in the ab plane": 0.5, "along c": 0.5}, "electron_density_of_states_mass_mₑ": 0.5, "effective_density_of_conduction_states_at_300_K_per_cm3": 8.8e+18, "conduction_bottom_at": "Γ", "distance_to_the_next_conduction_band_eV": 1.43, "hole_mass_mₑ": 1.6, "hole_masses_by_direction_mₑ": {"in the ab plane": 8.5, "along c": 0.62}, "hole_density_of_states_mass_mₑ": 2.8, "effective_density_of_valence_states_at_300_K_per_cm3": 1.2e+20, "valence_top_at": "Γ", "distance_to_the_next_valence_band_eV": 0.56}, "ground_state": {"method": "r²SCAN", "program": "dft", "energy_above_hull_meV_per_atom": 0, "magnetic_order": "none"}, "run_times": {"this_property": ["r²SCAN single point with band energies, 5 runs (24 atoms, 48 k-points): from 7 s (bands at 27 k-points) to 1.7 min (bands at 320 k-points) on 16 vCPUs (AMD EPYC), summing to 3.5 min.", "BoltzTraP2, band interpolation and Boltzmann transport (24 atoms, 2 bands, 355 irreducible k-points): 2 s on 4 vCPUs (Intel Xeon).", "Together these used 57 vCPU-minutes."]}}